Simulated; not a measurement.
{"formula": "Ac6SbO12", "space_group": "R-3", "property": "relaxed structure and formation energy", "method": {"name": "r²SCAN", "program": "dft", "known_error": "On oxides and halides in our tests, it missed measured formation enthalpies by 0.07 eV per atom and volumes by 1% on average."}, "notes": ["A learned potential took the relaxation's first steps, and DFT finished it. No distortion of lower symmetry was looked for, except any that an order of spins or orbitals brings, so the crystal may be unstable against one.", "The values with spin–orbit coupling rest on a further run, with no atom moved and the spins started along c. All the others leave it out.", "The hull is built from a list of measured and predicted phases of these elements, in the same method. Most of those were relaxed by a learned potential and then loosely by DFT, which in a few left the potential's cell as it was.", "The states at the Fermi level are averaged over about 0.1 eV.", "A label such as O1 counts that element's sites, in the structure's order.", "The formation energy is relative to fcc Ac, rhombohedral Sb and O₂ molecules.", "Our list of phases has no other structure of this formula, so none was compared.", "Actinium has no stable isotope, so this crystal is radioactive.", "r²SCAN can give a metal moments that are too large, or that the real one lacks, and can choose the wrong order."], "caution": "Some of these results are doubtful; see the notes after them.", "structure": {"cell": {"a": 10.685, "c": 10.239}, "sites": [["Ac", "18f", 0.0523, 0.2576, 0.6551], ["Sb", "3a", 0, 0, 0], ["O", "18f", 0.0405, 0.229, 0.4061], ["O", "18f", 0.0419, 0.1787, 0.8948]], "relaxed_in": "r²SCAN", "before_relaxation": {"source": "a calculated one from the Alexandria database", "space_group": "R-3", "cell": {"a": 10.739, "c": 10.277}, "sites": [["Ac", "18f", 0.0512, 0.2569, 0.6543], ["Sb", "3a", 0, 0, 0], ["O", "18f", 0.0396, 0.2289, 0.406], ["O", "18f", 0.0417, 0.1802, 0.8944]]}}, "values": {"formation_energy_eV_per_atom": -3.179, "energy_above_hull_meV_per_atom": 56, "cohesive_energy_eV_per_atom": 6.22, "band_gap_eV": 0.0, "states_at_fermi_level_per_eV_per_atom": 0.64, "unenhanced_sommerfeld_coefficient_mJ_per_K2_per_mol_of_atoms": 1.5, "density_g_per_cm3": 8.25, "volume_Å3_per_atom": 17.76, "magnetic_order": "ferromagnetic", "kind_of_order_is_decided_in_this_method": true, "net_moment_μB_per_formula_unit": 1.0, "formation_energy_with_spin_orbit_eV_per_atom": -3.178, "band_gap_with_spin_orbit_eV": 0.0, "states_at_fermi_level_with_spin_orbit_per_eV_per_atom": 0.64, "dimensions_of_bonding": 3, "is_polar": false, "nearest_neighbours_Å": {"Sb–O": 2.04, "Ac–O": 2.43}, "neighbours": {"Ac": "7 O at 2.43 to 2.78 Å", "Sb": "6 O at 2.04 Å [SbO₆ octahedron, angles 85 to 95°]", "O1": "4 Ac at 2.43 to 2.56 Å", "O2": "1 Sb at 2.04 Å and 3 Ac (1 at 2.58, 1 at 2.72 and 1 at 2.78 Å)"}, "shortest_distances_of_other_pairs_Å": {"Ac–Sb": 3.87, "Ac–Ac": 3.88}, "lowest_mixture_of_other_formulas": [{"formula": "Ac3SbO7", "space_group": "Cmcm", "share_of_atoms": 0.579, "formation_energy_eV_per_atom": -3.108, "structure_is_by_analogy": true}, {"formula": "Ac2O3", "space_group": "P-3m1", "share_of_atoms": 0.263, "formation_energy_eV_per_atom": -3.6, "structure_is_from": "the Materials Project"}, {"formula": "Ac2O2(O2)", "space_group": "C2/m", "share_of_atoms": 0.158, "formation_energy_eV_per_atom": -3.087, "structure_is_by_analogy": true}], "energy_above_that_mixture_meV_per_atom": 56}, "notes_on_the_results": {"notes": ["Through its 7 O, Ac shares edges with 8 Ac and 1 Sb, and corners with 2 Ac and 1 Sb. Through its 6 O, Sb shares edges with 6 Ac, and corners with 6 Ac.", "The relaxed crystal is itself among the listed phases, one built by analogy with a form of La₆WO₁₂.", "Its Fermi level lies less than 0.1 eV below a gap of about 3.6 eV, with 1 hole between them for every 19 atoms. The crystal's carriers and moments are those of holes in its anions' p bands. A functional without exact exchange spreads such holes too far, and so can a hybrid on the same symmetric structure. A real crystal would probably trap them, on single anions or in bonds between two, and not be a magnetic metal."]}, "run_times": {"relaxation_and_ground_state": ["The learned potential PET-MAD, first guess at the structure, which DFT may not use (19 atoms): 15 s on 4 vCPUs (AMD EPYC).", "r²SCAN single point, 2 runs (19 atoms): 37 s (100 k-points, light settings) and 2.0 min (54 k-points, spin-polarised) on 4 vCPUs (Intel Xeon).", "r²SCAN single point, 9 runs: from 23 s (38 atoms, 50 k-points, spin-polarised, light settings) to 2.1 min (19 atoms, 275 k-points, spin-polarised) on 16 vCPUs, summing to 7.9 min.", "r²SCAN relaxation, 2 runs (19 atoms, 128 k-points): 80 s (4 steps) and 7.0 min (spin-polarised, 6 steps) on 16 vCPUs (Intel Xeon).", "r²SCAN single point with band energies, 2 runs (19 atoms, 275 k-points, spin-polarised): 1.8 min (bands at 22 k-points) and 2.7 min (bands at 136 k-points) on 16 vCPUs (Intel Xeon).", "r²SCAN single point with density of states (19 atoms, 4×4×4 k-mesh, 8×8×8 k-mesh for the density of states, spin-polarised): 57 s on 16 vCPUs (Intel Xeon).", "r²SCAN+SOC single point with density of states (19 atoms, 4×4×4 k-mesh, 8×8×8 k-mesh for the density of states): 14 min on 16 vCPUs (Intel Xeon).", "Together these used 9.8 vCPU-hours."]}}